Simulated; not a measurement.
{"formula": "LuAlO3", "space_group": "Imma", "property": "Bader charges", "method": {"name": "r²SCAN, with Bader's analysis of the density", "program": "our DFT code", "known_error": "In our tests on over 100 crystals, our DFT code's and VASP's mean charges of an element differed by 0.01 e in the median, and by about 0.3 e at most, in perchlorates, where our DFT code's match a calculation with all the electrons."}, "notes": ["A Bader charge is not an oxidation state: in a salt it's usually smaller, and in an alloy it also counts how the atoms share the space.", "Our own script averages the atoms' charges, and gives any maximum of the density on a bond between two like atoms of a non-metal or metalloid to those atoms.", "The remaining notes are on the crystal's structure and ground state.", "The gap in r²SCAN is typically 20 to 30% too narrow, by our tests."], "caution": "The crystal's structure or ground state is in some doubt; see the notes after the results.", "values": {"mean_charges_e": {"Lu": 2.21, "Al": 2.6, "O": -1.6}, "mean_basin_volumes_Å3": {"Lu": 11.6, "Al": 3.0, "O": 11.7}}, "structure": {"cell": {"a": 5.167, "b": 7.413, "c": 5.179}, "sites": [["Lu", "4e", 0, 0.25, 0.48], ["Al", "4a", 0, 0, 0], ["O", "4e", 0, 0.25, 0.8997], ["O", "8g", 0.25, 0.0557, 0.25]], "relaxed_in": "r²SCAN", "starting_structure": "a guess, made by putting other elements into another crystal's structure, and relaxing or resizing it with learned potentials"}, "ground_state": {"method": "r²SCAN", "program": "our DFT code", "energy_above_hull_meV_per_atom": 57, "magnetic_order": "none"}, "notes_on_the_results": {"notes": ["The remaining notes are on the crystal's structure and ground state.", "Another structure of this formula, one from the Materials Project in space group Pnma, lies 50 meV per atom below the crystal."]}, "run_times": {"this_property": ["Our DFT code, r²SCAN single point with Bader charges (10 atoms, 7×7×7 k-mesh): 13 s on 4 vCPUs (AMD EPYC)."]}}